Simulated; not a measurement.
{"formula": "ZnBe3Te4", "space_group": "P-43m", "property": "point defect", "of": {"defect": "Tb on Zn's site"}, "method": {"name": "HSE06 supercell at one k-point, with the atoms held where r²SCAN left them after a search in PBEsol, and corrected for its size, with the 4f electrons of Tb held in the core, as many as Tb³⁺ has", "program": "VASP 6.6.1, with our DFT code for the band gap and the permittivities, and pydefect 0.10.1 for the correction", "known_error": "This sort of defect wasn't checked systematically, but donors' levels deeper than 0.1 eV were 0.3 eV from measured ones on average, and anion vacancies' 0.5 eV; any level at which the 4f shell of Tb gains or loses an electron is missing, and so is any charge that needs one."}, "notes": ["The 4f electrons of Tb are held in the core, so any band edge, level or trapping that they would bring is left out.", "The remaining notes are on the crystal's structure and ground state.", "The gap in r²SCAN is typically 20 to 30% too narrow, by our tests.", "With spin–orbit coupling a gap in r²SCAN is usually too narrow, so it needn't be nearer the real one than the gap without."], "caution": "Some of these results are doubtful; see the notes after them.", "structure": {"cell": {"a": 5.777}, "sites": [["Zn", "1a", 0, 0, 0], ["Be", "3c", 0, 0.5, 0.5], ["Te", "4e", 0.2595, 0.2595, 0.2595]], "relaxed_in": "r²SCAN", "starting_structure": "a calculated one, made by putting other elements into a structure from the Materials Project or the Crystallography Open Database and relaxing it with the learned potential PET-OMat"}, "values": {"host_band_gap_eV": 2.71, "stable_charges": [1, 0, -1], "transition_levels": [{"charges": "+1/0", "above_valence_band_eV": 1.81, "below_conduction_band_eV": 0.9}, {"charges": "0/-1", "above_valence_band_eV": 2.5, "below_conduction_band_eV": 0.21}]}, "ground_state": {"method": "r²SCAN", "program": "our DFT code", "energy_above_hull_meV_per_atom": 17, "magnetic_order": "none"}, "notes_on_the_results": {"notes": ["Charges from +1 to −3 were calculated, in a supercell of 48 atoms whose images lie 10.0 Å apart. There, at one mean-value k-point, away from Γ, VASP relaxed 22 defect structures with PBEsol, and then, with r²SCAN, the best at each charge that the defect held. A relaxation stops, often at its first step in the second functional, once it is predicted to gain under 4 meV more in the first or 8 meV in the second, and that gain is counted. One that runs out of steps may have up to 50 meV left. The size correction (after Kumagai and Oba) uses a static permittivity of 8.8.", "VASP then ran HSE06 on four of the defect's structures and on the perfect cell, with the atoms held. Those are the states that were stable in r²SCAN or might become so, and the hybrid hasn't tested any other charge. The valence-band top is the perfect cell's highest level, moved by r²SCAN's step from its k-point to the true top, and the gap of 2.7 eV is HSE06's by our DFT code. These values leave out spin–orbit coupling, which narrows the ground state's gap by 0.28 eV.", "As the Fermi level rises through the gap, the defect's charge goes from +1 to 0, then −1. (+1/0) lies 1.81 eV above the valence-band top and 0.90 eV below the conduction-band bottom. (0/−1) lies 2.50 eV above the valence-band top and 0.21 eV below the conduction-band bottom.", "Counting from the valence-band top, the study from r²SCAN's energies, in the same gap, has (+1/0) at 1.78 eV; (0/−1) at 2.48 eV.", "At a charge of +1, it has 6 Te at 2.86 to 3.22 Å and 3 Be at 2.89 to 2.92 Å, where Zn had 4 Te at 2.60 Å (of which 1 Te is now 4.29 Å away), and lies 1.9 Å off the site. At a charge of 0, with one unpaired electron and 65% of the atoms' spin on one Tb, it has 3 Be at 2.77 to 2.90 Å and 6 Te at 2.90 to 3.17 Å, where Zn had 4 Te at 2.60 Å (of which 1 Te is now 4.48 Å away), and lies 2.1 Å off the site. At a charge of −1, it has 3 Be at 2.69 to 2.88 Å and 6 Te at 2.93 to 3.15 Å, where Zn had 4 Te at 2.60 Å (of which 1 Te is now 4.58 Å away), and lies 2.2 Å off the site.", "At a charge of 0 and −1 it has moved so far that it is really an interstitial beside a vacancy. Only the nearest neighbours are listed, so longer bonds may be left out.", "HSE06 often makes so wide a gap too narrow, by a few tenths of an eV or, in the widest, by over 2 eV, so levels may lie further from one edge or both than is given, and one just inside the true gap may be missed."]}, "run_times": {"this_property": ["Our DFT code, r²SCAN single point (8 atoms, 54 k-points): 6 s on 4 vCPUs (AMD EPYC).", "Our DFT code, HSE06 single point (8 atoms, 54 k-points): 15 s on 16 vCPUs (AMD EPYC).", "Our DFT code, r²SCAN single point with band energies (8 atoms, 5×5×5 k-mesh, bands at 4 k-points): 8 s on 4 vCPUs (AMD EPYC).", "Our DFT code, r²SCAN DFPT Γ-point phonons, permittivity and Born charges with their ground state (8 atoms, 5×5×5 k-mesh, further k-points of its own for the field's response): 18 s on 16 vCPUs (AMD EPYC).", "pydefect, finite-size charge corrections, 27 runs: 2 to 3 s each on 4 vCPUs, summing to 63 s.", "Its runs, timed or not, include those on the perfect crystal, and the semilocal search for the defect's structures."]}}